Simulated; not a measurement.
{"formula": "TiMn2B4", "space_group": "Immm", "property": "magnetic ground state among collinear orders", "method": {"name": "r²SCAN", "program": "dft", "known_error": "On metals of V to Ni other than oxides and halides in our tests, it told rightly whether a magnet has a net moment or is an antiferromagnet in 82 of 96, made strong magnets' net moments 14% too large on average, and gave moments to 13 of 22 that have no magnetic order. Its competing phases and elements may have used any of our builds. Put on one zero, their energies agreed within 0.13 meV per atom in nine of ten, but about one magnetic run in fifty ended in another state."}, "notes": ["The moments are spins alone, and a site's is that within a sphere whose radius is about 0.4 of its atom's shortest bond.", "A label such as B2 counts that element's sites, in the structure's order.", "Moments that are too large can reverse the polarisation's sign, as they do in iron.", "In our tests r²SCAN made most magnetic metals' net moments too large, a few by over half. A weak moment can be several times too large, and even a large one may not be real."], "caution": "Some of these results are doubtful; see the notes after them.", "structure": {"cell": {"a": 2.978, "b": 3.111, "c": 12.845}, "sites": [["Ti", "2a", 0, 0, 0], ["Mn", "4j", 0.5, 0, 0.1874], ["B", "4i", 0, 0, 0.4313], ["B", "4j", 0.5, 0, 0.3573]], "relaxed_in": "r²SCAN", "starting_structure": "a calculated one, made by putting other elements into a structure from the Materials Project or the Crystallography Open Database and relaxing it with the learned potential PET-OMat"}, "values": {"magnetic_order": "ferromagnetic", "kind_of_order_is_decided_in_this_method": true, "net_moment_μB_per_formula_unit": 4.6, "magnetisation_T": 0.9, "site_moments_μB": {"Ti": -0.04, "Mn": 2.35, "B2": -0.08}, "spin_polarisation_at_fermi_level_percent": -2, "list_of_orders": [{"order": "parallel spins", "energy_meV_per_magnetic_atom": 0}, {"order": "spins opposed in none of the Mn–Mn pairs at 2.69 Å, none at 2.98 Å and all at 4.82 Å", "energy_meV_per_magnetic_atom": 27}, {"order": "spins opposed in 1/4 of the Mn–Mn pairs at 2.69 Å, half at 2.98 Å and all at 4.82 Å", "energy_meV_per_magnetic_atom": 111}, {"order": "spins opposed in half of the Mn–Mn pairs at 2.69 Å, all at 2.98 Å and all at 4.82 Å", "energy_meV_per_magnetic_atom": 157}, {"order": "spins opposed in all of the Mn–Mn pairs at 2.69 Å, none at 2.98 Å and none at 4.82 Å", "energy_meV_per_magnetic_atom": 162}]}, "ground_state": {"method": "r²SCAN", "program": "dft", "energy_above_hull_meV_per_atom": 31}, "notes_on_the_results": {"notes": ["By their coarse meshes of k-points, the list's energies can be several meV off.", "The polarisation is averaged over about 0.1 eV, and is negative since it favours the minority spin.", "This is the lowest state found from 17 collinear starts. The list's distances and energies, per Mn, are from rougher runs with fewer k-points, on the structure relaxed from parallel spins. With the two compared states relaxed and with the full k-points, the best other state lies 24 meV per Mn higher. The list leaves out further states, from +168 up."]}}